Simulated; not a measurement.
{"property": "adsorption energy", "adsorbate": "Cl2", "adsorbate_name": "chlorine", "adsorbate_formula": "Cl2", "surface": "dried amorphous SiO₂, with strained, exposed Si and 1.4 free OH per nm²", "series": ["Adsorption of chlorinating gases on dried amorphous SiO₂, with strained, exposed Si and 1.4 free OH per nm², changing the gas", "Adsorption of Cl2 on amorphous SiO₂, changing how the surface is ended"], "definition": "The energy of the slab with one adsorbate, less those of the relaxed clean slab and the free adsorbate, so that a negative one means binding. It has no zero-point, thermal or spin–orbit term.", "method": "Plane-wave PAW DFT, with a dipole correction and Gaussian smearing of 0.01 eV, extrapolated to none. r²SCAN+rVV10 relaxed the slabs at a cutoff of 570 eV with the Γ point. rev-vdW-DF2, RPBE-D3, HSE06-D3 and ωB97M-V are self-consistent single points on those structures, at 510 eV (570 for ωB97M-V). D3 is the dftd3 library's, with zero damping for RPBE and Becke–Johnson damping for HSE06. The free adsorbate is in a box, at Γ. The DFT code's cutoffs are the middle of a smooth edge, and its single points have its search for lower electronic states. The slab's runs have no spin, and that with the adsorbate was tested for a magnetic state.", "slab": "The slab was cut from a glass that the learned potential PET-MAD-S 1.6 quenched from the melt, and that r²SCAN+rVV10 relaxed to zero stress. Its lower part is held, and the cut bonds there are capped with H or OH. That potential chose which silanols to condense, and annealed the top, and r²SCAN+rVV10 then chose among several forms. Its cell has 58 O, 29 Si and 8 H, and one adsorbate on one side, which is 0.69 per nm².", "search": "The learned potential PET-MAD with D3 proposed poses from 80 starts and 24 further moves. DFT took a few steps in 10 trials, and went on to relax 4. The search was for the whole molecule, and didn't look for its reactions, whose products may lie much lower. Starts were put in contact, so a barrier may lie between the gas and a structure here.", "known_errors": "Against 14 measured energies of small molecules on hydroxylated silica, r²SCAN+rVV10 failed our check. It missed them by 0.51 eV on average (95% of their mean), mostly binding too strongly, and changes between like cases by 0.30 eV (326%). The other methods' errors in the energies were 83% in rev-vdW-DF2, 78% in RPBE-D3, 101% in HSE06-D3 and 93% in ωB97M-V. All but one of those cases set a powder against the best site of a small patch of glass, which has deep hollows and strained Si. They leave out additions across a Si–O bond, by a rule made after the first results. On quartz, the one crystal, r²SCAN+rVV10's error was 5%. None of those adsorbates had Cl. In 76 adsorptions of molecules on silicon and, less often, its oxide and nitride, mostly weak ones, the mean differences from our values corrected to CCSD(T) were 8% (0.05 eV) for r²SCAN+rVV10, 10% for rev-vdW-DF2, 12% for ωB97M-V, 15% for RPBE-D3 and 17% for HSE06-D3. In 70 random cases, two searches that were at least as thorough as this one differed by over 0.05 eV in five (by up to 1.2 eV, or about 50%), and in a sixth only one of them found a minimum with the molecule whole. So a lower structure is missed in a few per cent or more. In 25 cases, 1.3 to 2 times the area moved the energy by 0.02 eV on average (1%), and 0.19 at most. In 27 cases on nine crystalline faces, a slab half as thick again moved it by 0.01 eV on average (1%) and 0.08 at most, but on rutile TiO₂(110) the thickness moved it by up to 0.3 eV (12%). ", "notes": ["This is one patch of 1.5 nm² of one glass, whose sites differ from each other and from other patches'. It has strained small rings, and hollows about 5 Å deep. Its two silanols are a vicinal pair, with no hydrogen bond. One top Si is strongly flattened, and may be unusually reactive.", "The energies here count from a higher, metastable form."], "adsorption_energy_eV": {"r²SCAN+rVV10": -0.41, "rev-vdW-DF2": -0.36, "RPBE-D3": -0.31, "HSE06-D3": -0.39, "ωB97M-V": -0.35}, "agreement": "The 5 functionals agree on the sign. They span 0.10 eV, or 24% of r²SCAN+rVV10's value.", "in_r²SCAN+rVV10": {"geometry": {"about": "A bond here is a distance within 0.4 Å of the sum of two covalent radii, or 0.3 Å with H.", "binding": "No atom of it is within bonding distance of the surface, and it has no ordinary hydrogen bond.", "pair_that_comes_nearest_to_a_bond_ang": {"adsorbate Cl to surface O": 2.67}, "height_of_its_lowest_Cl_over_the_outermost_O_ang": 0.05, "its_most_changed_bonds_free_and_adsorbed_ang": {"Cl–Cl": [[1.99, 2.013]]}, "largest_move_in_the_slab_but_for_H_ang": {"O": 0.09}, "shortest_distance_to_its_periodic_images_ang": 10.12}, "parts_of_the_energy_eV": {"straining_the_slab": 0.02, "straining_the_adsorbate": 0.01, "joining_the_two_in_those_shapes": -0.44}, "rVV10's_term_within_the_whole_eV": -0.18, "bader_charges_e": {"net_on_the_adsorbate's_atoms": -0.05}, "dipole_of_the_free_adsorbate_debye": 0.0, "shift_of_the_vacuum_level_on_adsorption_eV": 0.08, "vibrations": {"about": "Harmonic and unscaled. The slab is fixed. Modes against the surface are rough, and those under 100 cm⁻¹ aren't listed.", "free_per_cm": [554], "adsorbed_per_cm": [512, 125, 109], "change_of_zero_point_energy_on_adsorption_eV": 0.02}, "other_relaxed_structures": [{"binding": "No atom of it is within bonding distance of the surface. It accepts 1 hydrogen bond.", "energy_from_the_same_zero_eV": -0.4}], "structure": {"about": "In Å, from the slab's nearest atom, with z along the outward normal.", "cell_ang": [[12.048, 0.0, 0.0], [-0.184, 12.041, 0.0], [0.0, 0.0, 27.0]], "adsorbate": ["Cl -2.53 -0.83 0.23", "Cl -4.47 -1.31 0.47"], "nearest_atoms_of_the_slab": ["O 0.00 0.00 0.00", "O -7.21 -1.43 0.36", "H -0.08 0.92 -0.26", "O -5.31 0.70 -1.94", "H -7.69 -2.25 0.49", "O 0.60 -2.47 -0.30", "O -5.44 -2.02 -2.90", "O -7.13 1.10 -0.20", "Si 1.01 -0.96 -0.83", "Si -7.89 -0.31 -0.62", "Si -6.02 -0.49 -2.82"]}}, "orbital_levels_from_the_vacuum_eV": {"about": "A thin slab's edges differ from a thick crystal's, and may be those of either face. An empty level within 1.2 eV of the vacuum is left out.", "r²SCAN+rVV10": {"clean_slab_over_the_whole_zone": {"highest_filled": -8.0, "lowest_empty": -2.19}, "free_adsorbate": {"highest_filled": -7.58, "lowest_empty": -4.12}, "with_the_adsorbate_on_the_mesh": {"highest_filled": -7.18, "lowest_empty": -3.42, "shares_of_those_on_the_adsorbate": [0.96, 0.9]}}, "HSE06": {"clean_slab_over_the_whole_zone": {"highest_filled": -8.93, "lowest_empty": -2.01}, "free_adsorbate": {"highest_filled": -8.32, "lowest_empty": -3.57}, "with_the_adsorbate_on_the_mesh": {"highest_filled": -7.89, "lowest_empty": -2.84, "shares_of_those_on_the_adsorbate": [0.96, 0.89]}}}, "runs_below": "They are those on the slab with its adsorbate, and any that ran out of memory. The references' had like inputs, and are left out with their warnings. The first steps were stopped after six on purpose, which the DFT code can call a failure.", "run_times": ["search for poses with the learned potential PET-MAD-S 1.6.0 and D3 (97 atoms): 1,171 s on 16 vCPUs (AMD EPYC).", "r²SCAN+rVV10 first steps from several poses in the DFT code, 3 runs (97 atoms): 174 to 509 s each on 8 vCPUs (AMD EPYC, Intel Xeon).", "r²SCAN+rVV10 relaxation, 3 runs (97 atoms): 40 to 207 s each on 8 vCPUs (AMD EPYC, Intel Xeon).", "r²SCAN+rVV10 forces at displaced structures, for vibrations, in the DFT code (97 atoms): 666 s on 8 vCPUs (Intel Xeon).", "r²SCAN+rVV10 single point, 2 runs (97 atoms): 117 to 125 s each on 8 vCPUs (AMD EPYC, Intel Xeon).", "rev-vdW-DF2 and RPBE single points (97 atoms): 57 s on 8 vCPUs (Intel Xeon).", "HSE06 single point (97 atoms): 709 s on 8 vCPUs (Intel Xeon).", "ωB97M-V single point (97 atoms): 2,301 s on 8 vCPUs (Intel Xeon)."]}